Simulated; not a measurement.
{"formula": "CsAgPuCl6", "space_group": "P-31c", "property": "relaxed structure and formation energy", "method": {"name": "r²SCAN+U (U = 1 eV on Pu)", "program": "dft", "known_error": "On 18 oxides and halides of Np and Pu in our tests, each left out of the fit of its elements' energies, it missed measured formation enthalpies by 0.04 eV per atom on average, but, partly against estimated enthalpies, it put some halides 0.05 to 0.27 too low."}, "notes": ["A learned potential took the relaxation's first steps, and DFT finished it. No distortion of lower symmetry was looked for, except any that an order of spins or orbitals brings, so the crystal may be unstable against one.", "The values with spin–orbit coupling rest on a further run, with no atom moved and the spins started along c. All the others leave it out.", "The hull is built from a list of measured and predicted phases of these elements, in the same method. Most of those were relaxed by a learned potential and then loosely by DFT, which in a few left the potential's cell as it was.", "The energies of the metals with a U, and of O₂, F₂ and Cl₂, each have a shift that is fitted to measured formation enthalpies.", "The density takes Pu's mass number as 244.", "The formation energy is relative to bcc Cs, fcc Ag, Pu's fitted energy and Cl₂'s fitted energy.", "Our list of phases has no other structure of this formula, so none was compared.", "The moments on plutonium are the spins alone, without the orbital moment, which opposes the spin and is usually as large or larger. The real moments on plutonium, and their order, may be quite different, or they may vanish.", "Plutonium has no stable isotope, so this crystal is radioactive.", "The formation energy isn't corrected for spin–orbit coupling.", "In our tests on NpO₂ and PuO₂, the gap in r²SCAN+U was 0.9 to 1.4 eV too narrow (against the measured gaps in McCleskey et al., J. Appl. Phys. 113, 013515, 2013).", "r²SCAN+U can choose the wrong magnetic order, or give one to a crystal that really has none."], "caution": "Some of these results are doubtful; see the notes after them.", "values": {"formation_energy_eV_per_atom": -1.813, "energy_above_hull_meV_per_atom": 27, "band_gap_eV": 0.73, "gap_is_direct": false, "least_direct_gap_eV": 0.75, "density_g_per_cm3": 3.54, "volume_Å3_per_atom": 36.37, "magnetic_order": "ferromagnetic", "kind_of_order_is_decided_in_this_method": false, "net_moment_μB_per_formula_unit": 4.0, "band_gap_with_spin_orbit_eV": 0.82, "dimensions_of_bonding": 3, "is_polar": false, "nearest_neighbours_Å": {"Pu–Cl": 2.62, "Ag–Cl": 2.75, "Cs–Cl": 3.49}, "neighbours": {"Cs": "6 Cl at 3.49 Å [CsCl₆ octahedron, angles 77 to 103°]", "Ag": "6 Cl at 2.75 Å [AgCl₆ octahedron, angles 81 to 94°]", "Pu": "6 Cl at 2.62 Å [PuCl₆ octahedron, angles 87 to 94°]", "Cl": "1 Pu at 2.62 Å, 1 Ag at 2.75 Å and 1 Cs at 3.49 Å"}, "shortest_distances_of_other_pairs_Å": {"Ag–Pu": 3.99}, "lowest_mixture_of_other_formulas": [{"formula": "Cs2PuCl6", "space_group": "P-3m1", "share_of_atoms": 0.5, "formation_energy_eV_per_atom": -2.257, "structure_is_from": "the Materials Project"}, {"formula": "Ag3Cl4", "space_group": "P-1", "share_of_atoms": 0.259, "formation_energy_eV_per_atom": -0.613, "structure_is_by_analogy": true}, {"formula": "PuCl3", "space_group": "P6_3/m", "share_of_atoms": 0.148, "formation_energy_eV_per_atom": -2.461, "structure_is_from": "the Materials Project"}, {"formula": "PuCl4", "space_group": "I4_1/a", "share_of_atoms": 0.093, "formation_energy_eV_per_atom": -2.027, "structure_is_by_analogy": true}], "energy_above_that_mixture_meV_per_atom": 27}, "structure": {"cell": {"a": 6.913, "c": 15.819}, "sites": [["Cs", "2b", 0, 0, 0], ["Ag", "2c", "1/3", "2/3", 0.25], ["Pu", "2d", "2/3", "1/3", 0.25], ["Cl", "12i", 0.0153, 0.3682, 0.6541]], "relaxed_in": "r²SCAN+U (U = 1 eV on Pu)", "before_relaxation": {"source": "a calculated one from the Alexandria database", "space_group": "P-31c", "cell": {"a": 6.995, "c": 15.714}, "sites": [["Cs", "2b", 0, 0, 0], ["Ag", "2c", "1/3", "2/3", 0.25], ["Pu", "2d", "2/3", "1/3", 0.25], ["Cl", "12i", 0.0196, 0.3751, 0.6526]]}}, "notes_on_the_results": {"notes": ["The lowest orders that were compared lie within 1 meV per magnetic atom of each other, so in this method the crystal would order only below about 10 K, if at all, unless other pairs of spins couple more strongly.", "Through its 6 Cl, Ag shares edges with 3 Pu. Through its 6 Cl, Pu shares edges with 3 Ag. That count leaves out Cs.", "The magnetic order is undecided, since the lowest states are too close to rank with confidence.", "An order of the f orbitals strains the crystal by up to 1.4% and shifts atoms by up to 0.06 Å, which is averaged out in the structure that is given.", "Occupations of the f shells' natural orbitals, out of 1 for each spin, with U = 1 eV on Pu: Pu, majority 0.99 × 4, 0.19 × 2, 0.10 and minority 0.11 × 2, 0.09, 0.04 × 2, 0.03, 0.00. These 5f orbitals are found without spin–orbit coupling, which would mix them, so the real states are combinations of them.", "The electrons with a U may settle in several states, and this is the lowest that a search found in this cell. The orbitals with a U have less symmetry than the starting structure, and the atoms were free to follow. An order of f orbitals can distort a crystal far more here than it really does.", "The band gap is indirect, from Γ to M. Both edges of the gap belong to the majority spin. The least direct gap within one spin lies at Γ."]}, "run_times": {"relaxation_and_ground_state": ["The learned potential PET-OMat, first guess at the structure, which DFT may not use (18 atoms): 13 s on 4 vCPUs (AMD EPYC).", "r²SCAN+U single point, 6 runs (18 atoms, spin-polarised): from 44 s (8 k-points, light settings) to 3.3 min (16 k-points) on 4 vCPUs (Intel Xeon), summing to 13 min.", "r²SCAN+U single point, 14 runs (spin-polarised): from 17 s (18 atoms, 32 k-points, light settings) to 2.0 min (36 atoms, 16 k-points, light settings) on 16 vCPUs, summing to 11 min.", "r²SCAN+U search for the lowest filling of the orbitals, 3 runs (18 atoms, 9 k-points, spin-polarised, light settings): 51 s to 10 min each on 4 vCPUs (Intel Xeon), summing to 16 min.", "r²SCAN+U relaxation, 5 runs (18 atoms, spin-polarised): from 84 s (32 k-points, 2 steps) to 17 min (30 k-points, 12 steps) on 16 vCPUs (Intel Xeon), summing to 40 min.", "r²SCAN+U single point with band energies, 3 runs (18 atoms, spin-polarised): from 52 s (75 k-points, bands at 31 k-points) to 2.6 min (75 k-points, bands at 79 k-points) on 16 vCPUs, summing to 4.4 min.", "r²SCAN+U+SOC single point with band energies (18 atoms, 24 k-points, bands at 17 k-points): 11 min on 16 vCPUs (Intel Xeon).", "Together these used 20 vCPU-hours."]}}